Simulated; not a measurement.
{"fragment": "O", "formula": "O", "covered_by": "CHC*, 4 in the cell, or 4.0 a nm²", "face": "Rh(111)", "about": "Part of a network of reactions for the thermal atomic layer deposition of Rh on itself. The slab was cut from the crystal at rev-vdW-DF2's lattice (a = 3.811 Å), and is 6.6 Å thick, with its lowest 50% of atoms held. In rev-vdW-DF2's tests of this slab with Cl, CO and an adatom, a finer k-mesh than the energies' moved an energy of adsorption by up to 0.01 eV (0.6%), a wider cell (where the site was the same) by 0.04 eV (2.1%), and more held layers by 0.06 eV (3.0%), where the percentages are of those energies' mean size. The clean slab has no moment in rev-vdW-DF2, but r²SCAN+rVV10 has a magnetic state that is 3 meV an atom lower, which isn't used.", "method": "Plane-wave PAW DFT in our DFT code. rev-vdW-DF2 made the structures and vibrations, from starts that learned potentials proposed, and r²SCAN+rVV10, optB88-vdW and RPBE are single points on those structures. optB88-vdW is close kin to rev-vdW-DF2, so their agreement shows little. RPBE has no dispersion, so it binds large fragments too weakly, to the slab and to each other. A star marks what is adsorbed. Energies are electronic, with no zero-point energy unless they say so. PET-MAD ran with D3 dispersion. The slab is Rh64, with its lowest 32 atoms held, in a cell of 1.01 nm² by 22.5 Å, with a dipole correction. Its k-mesh is 2×2 shifted for structures and 3×3 shifted for energies, which are extrapolated from a Gaussian smearing of 0.2 eV. Each energy had a search for lower electronic states. rev-vdW-DF2's also tested for a magnet, and the other methods have spin only where it found one. In a bond or a structure the slab's atoms are marked (s) and the layer's (l), and z is from the slab's highest atom under the layer alone. Atoms count as bonded within 1.22 times the sum of their covalent radii plus 0.1 Å, and hollows of different stacking aren't told apart. Wavenumbers are with the slab held still, so by the reduced mass the stretch of a bond to one of its atoms is too low, by up to about half where that atom is much the lighter. The layer is held still too, so the stretch of a heavy atom's bond to one of its light atoms can be several times too low. The layer's copies are spectators, and whatever the equation names is added to them. Every structure has that same count, which stay whole on the slab but are arranged anew, and its energy is taken against the layer alone, as its own search arranged it, which needn't be the lowest way. What is added can squeeze the spectators into the rest of a small cell, which can cost more than on a wide face at this coverage. Only a metal atom that is added, bare or in a complex, may bond to spectators, and not if one of its ligands is their like. Any other bond to one counts as another species, and so as another step. Whether such a layer would form, or last at a process's temperature, isn't tested here.", "the_layer_alone_in_rev-vdW-DF2": {"copies_by_their_bonds": {"C to 2 Rh; C to 3 Rh": 2, "C to 3 Rh (×2)": 2}, "it_rebuilds_the_face": "It moves atoms of the slab by up to about 0.9 Å."}, "known_errors": ["Against 9 binding energies of H, O and small molecules on Ru, Rh and Ir, derived from measurements, the mean absolute error was 0.33 eV (29% of the mean size) in rev-vdW-DF2, 0.49 (43%) in r²SCAN+rVV10, 0.33 (29%) in optB88-vdW and 0.29 (25%) in RPBE. In rev-vdW-DF2, all of them were too strong. RPBE's error is mostly that of NH₃ and two alkanes, which it binds too weakly or not at all. In rev-vdW-DF2, 7 differences between them of over 0.2 eV (0.61 on average) were 25% off, and 100% had the right sign. So rev-vdW-DF2 missed our pass mark (0.2 eV and 25%, with differences under 50% off and 85% right in sign). Trends between faces are barely tested. No measured case had a halogen, a precursor or a large ligand, or was on Mo or a compound.", "That check is of clean faces. Among spectators only two values were checked, water's binding among O on Ru and CO's barrier to burning among O on Rh (with 0.44 of a layer, against the measured 0.5), and the mean absolute error was 0.18 eV (20% of the mean size) in rev-vdW-DF2, 0.33 (37%) in r²SCAN+rVV10, 0.18 (21%) in optB88-vdW and 0.27 (30%) in RPBE. These are too few for a pass.", "A lower arrangement may exist. A fragment that is no step's reactant has seldom had such a start.", "Of 161 random states and tops on covered faces, a search twice as long from another seed found one lower by over 0.1 eV for 29 (18%), by 1.12 eV at most, and only a higher one for 25. It found one for 1 of the 2 that had none.", "In 14 random cases with no spin in the narrower cells, VASP's r²SCAN+rVV10 gave the saddles' heights over their two ends within 0.008 eV of this program's on average (1.0% of their mean size), and 0.04 eV at worst."], "search": "The learned potential PET-MAD relaxed 56 starts, and then 32 changes to the lowest. Another learned potential relaxed the lowest again. DFT relaxed 5 of the proposed structures.", "reaction": "H2O(g) → O* + H2(g)", "its_energy_eV": {"covered": {"rev-vdW-DF2": 0.49, "r²SCAN+rVV10": 0.5, "optB88-vdW": 0.37, "RPBE": 0.87, "range": "0.50 eV, 90% of their mean size (0.13 eV without RPBE)", "signs": "agree"}, "clean": {"rev-vdW-DF2": 0.21, "r²SCAN+rVV10": 0.17, "optB88-vdW": 0.16, "RPBE": 0.61}}, "rise_from_the_clean_face_eV": {"rev-vdW-DF2": 0.28, "r²SCAN+rVV10": 0.34, "optB88-vdW": 0.21, "RPBE": 0.26, "range": "0.13 eV, 48% of their mean size (0.13 eV without RPBE)", "signs": "agree"}, "in_rev-vdW-DF2": {"bonded": "O to 3 Rh", "bonded_on_the_clean_face": "O to 3 Rh", "bonds_to_the_slab_Å": {"O1–Rh(s)": [1.99, 2.0, 2.0]}, "bader_charge_e": -0.74, "work_function_eV": {"the_layer_alone": 4.66, "with_it": 4.79}, "wavenumbers_cm-1": "346 410 492", "to_the_nearest_spectators_Å": ["O1–C(l) 2.99", "O1–C(l) 3.01", "O1–C(l) 4.64"], "structure_Å": "O1 0.00 0.00 0.54; Rh(s) -0.05 -1.66 -0.58; Rh(s) -1.46 0.78 -0.58; Rh(s) 1.23 0.72 -0.84; C(l) -1.90 2.29 0.85; C(l) 1.01 -2.82 0.86; C(l) -3.80 -2.66 0.79"}, "notes_on_the_results": {"doubts": ["O*, with the layer, moves an atom of the slab by about 0.98 Å, so it doesn't simply lie on the face as that was cut."]}, "run_times": ["a search for a fragment's layers with the learned potential PET-MAD (97 atoms): 1,938 s on 16 vCPUs (AMD EPYC).", "anneals by molecular dynamics, and relaxations with a learned potential, and not DFT (76 atoms): 111 s on one shared H100.", "relaxations with a learned potential, and not DFT, 2 runs (76 to 77 atoms): 1 to 2 s each on one shared H100.", "rev-vdW-DF2 relaxation of a slab in our DFT code, 9 runs (76 to 77 atoms): 57 to 223 s each on 16 vCPUs (AMD EPYC, Intel Xeon).", "rev-vdW-DF2 single point on a slab in our DFT code, with a search for lower electronic states, 4 runs (76 to 77 atoms): 22 to 991 s each on 16 vCPUs (AMD EPYC, Intel Xeon).", "a search for a fragment's poses with the learned potential PET-MAD (65 atoms): 32 s on 16 vCPUs (AMD EPYC).", "a search for a fragment's poses among spectators with the learned potential PET-MAD (77 atoms): 283 s on 16 vCPUs (Intel Xeon).", "r²SCAN+rVV10 single point on a slab in our DFT code, with a search for lower electronic states, 2 runs (76 to 77 atoms): 105 to 173 s each on 16 vCPUs (AMD EPYC).", "optB88-vdW single point on a slab in our DFT code, with a search for lower electronic states, 2 runs (76 to 77 atoms): 76 to 232 s each on 16 vCPUs (Intel Xeon).", "RPBE single point on a slab in our DFT code, with a search for lower electronic states, 2 runs (76 to 77 atoms): 51 to 65 s each on 16 vCPUs (AMD EPYC, Intel Xeon).", "rev-vdW-DF2 force constants of an adsorbate by finite differences in our DFT code (77 atoms): 259 s on 16 vCPUs (Intel Xeon)."]}